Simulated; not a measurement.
{"formula": "Cs3Sr2USe6", "space_group": "C2/m", "property": "magnetic ordering temperature, exchange couplings and magnons", "method": {"name": "r²SCAN+rVV10 fit to collinear orders' energies, with a classical Monte Carlo", "program": "The DFT code and UppASD 6.0.2", "known_error": "Our tests had too few crystals with such spins to give its error."}, "notes": ["These values belong to the calculated collinear order, which may well not be the real one, and another order would have others.", "The couplings are from the energies of collinear orders, with the relaxed crystal held. 10 runs were made, in cells of up to 24 atoms. The k-meshes have 12 to 18 points.", "The Curie–Weiss temperature is much rougher than an ordering temperature, and can have the wrong sign where couplings compete.", "With the same couplings, quantum spins S would have mean-field and Curie–Weiss temperatures (S + 1)/S times as large as these classical ones.", "The remaining notes are on the crystal's structure and ground state.", "A partly filled 5f shell has several states in r²SCAN, and a calculation can end in one that is up to 0.1 eV per atom above the lowest, with another gap and another ranking of the magnetic orders.", "The ground state's moments on uranium are the spins alone, without the orbital moments that spin–orbit coupling brings. The real moments on uranium, and their order, may be quite different, or they may vanish.", "r²SCAN puts the filled 5f levels of uranium too high and the empty ones too low, so the real gap may be much wider than r²SCAN's.", "With spin–orbit coupling a gap in r²SCAN+rVV10 is usually too narrow, so it needn't be nearer the real one than the gap without.", "r²SCAN+rVV10 can choose the wrong magnetic order, or give one to a crystal that really has none."], "caution": "Some of these results are doubtful; see the notes after them.", "values": {"neel_temperature_K": null}, "structure": {"cell": {"a": 7.648, "b": 13.207, "c": 8.641, "beta": 106.99}, "sites": [["Cs", "2a", 0, 0, 0], ["Cs", "4g", 0, 0.3232, 0], ["Sr", "4h", 0, 0.1656, 0.5], ["U", "2d", 0, 0.5, 0.5], ["Se", "4i", 0.2658, 0, 0.6951], ["Se", "8j", 0.2136, 0.3495, 0.6898]], "relaxed_in": "r²SCAN+rVV10", "starting_structure": "a calculated one from the Alexandria database"}, "ground_state": {"method": "r²SCAN+rVV10", "program": "dft", "energy_above_hull_meV_per_atom": 0, "magnetic_order": "antiferromagnetic"}, "notes_on_the_results": {"notes": ["The fit is too poor for any of the figures below to be given as a value. Such a misfit comes from couplings of more than two spins, from orbitals that are filled differently in different orders, or from longer couplings than could be fitted.", "They are fitted to E = −Σ J e·e over pairs of unit vectors, so a positive J favours parallel spins. There are 3 couplings, out to 8.6 Å, which take in those of longer bonds. Of the couplings, 1 is too small to tell from none, and taken as none. The fit misses the energies by 0.20 meV per spin, where those energies span 1.3 meV per spin. The spins are U 1.0 μB, as their shares of the net moment when all are parallel. Spin–orbit coupling is left out, and the functional describes the f moments of U badly, so what follows may be far from the truth.", "The chief couplings in meV, each with the first atom's number of such neighbours and how their spins lie: U–U −0.25 (4 at 7.63 Å, half opposed), −0.27 (2 at 7.65 Å, opposed).", "All of one atom's couplings add up to: U +0.53 meV. In such a sum each counts as positive where it favours this order. In the model, parallel spins lie 1.0 meV per spin above this order, with the structure held.", "Cooled in UppASD, the model ends in a spiral or canted state, 0.12 meV per spin below this order. That gain is 30.2% of the cooled state's energy. In that state the U–U pairs at 7.63 Å that are parallel in this order have a mean cosine of −0.50, and the U–U pairs at 7.65 Å that are opposed in this order have a mean cosine of −0.50. The gain is under twice what the fit misses its own energies by, so it doesn't show which state is really lower.", "In a classical Monte Carlo (UppASD) the cooled state orders at 0.91 K, against 2.9 K in mean field. That state isn't the collinear order that was calculated. In one direction its order has next to no stiffness, since its layers or chains are hardly coupled or since couplings cancel, and a lone layer or chain of such spins never quite orders. So the Monte Carlo's figure is only an estimate: the temperature at which the order spreads across the finite sample that was simulated, or across one of its layers. Whether and where the real crystal orders would depend on its anisotropy and on quantum fluctuations, which are left out. The Curie–Weiss temperature is −5.9 K for these classical spins.", "The remaining notes are on the crystal's structure and ground state.", "The spins lie 7.6 Å or more apart and hardly couple, so they would be paramagnetic at all but the lowest temperatures.", "The ground state's band edges weren't searched for again with spin–orbit coupling, so its gap with that may be too wide."]}, "run_times": {"this_property": ["r²SCAN+rVV10 single point, 10 runs (24 atoms, spin-polarised): from 11 s to 78 s (both of those: 12 k-points) on 16 vCPUs, summing to 4.1 min.", "UppASD, classical Heisenberg Monte Carlo temperature scan with the model's ground state (2 spins and 6 couplings per cell, supercells of some thousands of spins): 46 s on 16 vCPUs (AMD EPYC).", "Together these used 78 vCPU-minutes."]}}